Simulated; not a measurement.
{"formula": "CaCuP2O7", "space_group": "P2_1/c", "property": "surface energy and band edges", "of": {"face": "(1 0 0)", "termination": "Ca, with O at 0.50 Å beneath it as cut"}, "method": {"name": "r²SCAN on a slab, with HSE06 for the band edges that are marked so", "program": "dft", "known_error": "Magnets with a gap are untested, and on ten faces of other crystals ionisation energies were on average 0.8 eV too low in r²SCAN and 0.4 eV off in HSE06, and up to 1.7 and 1.1 too low."}, "notes": ["The slab was started in the crystal's magnetic order, and no other was tried at the face.", "The moments are sizes, for each element's outermost atoms, however deep those lie. Each is within a sphere whose radius is about 0.4 of its atom's shortest bond, so a change in that bond at the face changes the value by that alone.", "The cut parts a slightly buckled plane of atoms, and a face that ends in the whole plane can have very different values.", "The cut breaks 11.3 Ca–O (2.39 to 2.64 Å) and 3.8 Cu–O (2.23 Å) bonds per nm², for the two new faces together.", "The slab's atoms weren't shaken in DFT, so any distortion that orders the orbitals at the face may have been missed. In our tests with a U on six faces whose ions have a choice of orbitals, shaking lowered two surface energies, by 12 and 23%.", "The slab is bare and stoichiometric. A learned potential (PET-OMat) chose its cut and starting positions, from which r²SCAN relaxed it, with its middle held. A reconstruction may have been missed.", "The remaining notes are on the crystal's structure and ground state.", "r²SCAN can choose the wrong magnetic order, or give one to a crystal that really has none."], "caution": "The crystal's structure or ground state is in some doubt; see the notes after the results.", "structure": {"cell": {"a": 5.233, "b": 8.035, "c": 13.256, "beta": 111.72}, "sites": [["Ca", "4e", 0.0126, 0.1786, 0.2242], ["Cu", "4e", 0.3163, 0.64, 0.6109], ["P", "4e", 0.3265, 0.2011, 0.0148], ["P", "4e", 0.4108, 0.0277, 0.6643], ["O", "4e", 0.1158, 0.1851, 0.9018], ["O", "4e", 0.1782, 0.0434, 0.7054], ["O", "4e", 0.2517, 0.1021, 0.0995], ["O", "4e", 0.3108, 0.1059, 0.5455], ["O", "4e", 0.3303, 0.6229, 0.7657], ["O", "4e", 0.3738, 0.6653, 0.4716], ["O", "4e", 0.498, 0.6496, 0.1547]], "relaxed_in": "r²SCAN", "starting_structure": "a measured one from the Crystallography Open Database", "slab": {"atoms": 220, "thickness_A": 24.3, "surface_cell": {"a": 8.04, "b": 13.26, "gamma": 90.0}}}, "values": {"surface_energy_J_per_m2": 0.61, "ionisation_energy_eV": 5.23, "electron_affinity_eV": 3.66, "ionisation_energy_hse06_eV": 6.68, "electron_affinity_hse06_eV": 2.39, "gap_at_face_eV": 1.57, "tensile_surface_stress_averaged_over_directions_N_per_m": -0.8, "outer_atoms_move_out_from_slab_middle_A": {"Ca": -0.38}, "moment_within_spheres_of_topmost_atoms_μB": {"Cu": 0.69}, "their_moment_within_spheres_in_the_crystal_μB": {"Cu": 0.72}}, "ground_state": {"method": "r²SCAN", "program": "dft", "energy_above_hull_meV_per_atom": 0, "magnetic_order": "antiferromagnetic"}, "notes_on_the_results": {"notes": ["The remaining notes are on the crystal's structure and ground state.", "Learned potentials relaxed some other structures of this formula and put them higher, and DFT didn't calculate them, so one may still be lower.", "Without a U, the gap in r²SCAN of a compound with moments on an open d shell can be several times too narrow."]}, "run_times": {"this_property": ["The learned potential PET-OMat, first guess at the structure, which DFT may not use (44 atoms): 13 s on 4 vCPUs (AMD EPYC).", "The learned potential PET-OMat, screening and relaxations of candidate slabs, 4 runs: from 2.6 min (at most 96 atoms, 1 face) to 21 min (at most 200 atoms, 11 faces) on 16 vCPUs (AMD EPYC), summing to 32 min.", "r²SCAN relaxation in a fixed cell, 9 runs (spin-polarised, cell with vacuum): from 43 s (44 atoms, 8 k-points, 6 steps) to 7.3 min (132 atoms, 21 k-points, 9 steps) on 16 vCPUs (AMD EPYC), summing to 28 min.", "r²SCAN single point, 16 runs (spin-polarised): from 16 s (44 atoms, 24 k-points) to 9.6 min (132 atoms, 55 k-points, cell with vacuum) on 16 vCPUs (AMD EPYC), summing to 36 min.", "r²SCAN single point with band energies, 5 runs (spin-polarised): from 18 s (44 atoms, 16 k-points, bands at 1 k-point) to 15 min (220 atoms, 6 k-points, bands at 17 k-points, cell with vacuum) on 16 vCPUs (AMD EPYC), summing to 37 min.", "HSE06 single point with band energies (44 atoms, 16 k-points, bands at 1 k-point, spin-polarised): 68 s on 32 vCPUs (AMD EPYC).", "HSE06 single point, 4 runs (spin-polarised, cell with vacuum): from 1.8 min (44 atoms, 6 k-points) to 22 min (88 atoms, 8 k-points) on 16 vCPUs (AMD EPYC), summing to 32 min.", "Together these used 45 vCPU-hours.", "These runs were for 4 cuts of its faces together."]}}